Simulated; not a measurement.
{"formula": "Zr3NiIr2In2Al", "space_group": "Amm2", "property": "orbital make-up of the electronic states", "method": {"name": "r²SCAN, with Löwdin's projections of the states", "program": "our DFT code", "known_error": "In our tests on 61 crystals, our DFT code and VASP agreed within 0.05 eV on a centre and 1 point on a share nine times in ten, but another choice of orbitals often changes a share by 10 to 60% of itself, and typically moves a centre by 0.1 eV, or by 0.3 for an early metal's d and 0.7 for a metal's p."}, "notes": ["Our DFT code projects the states on free atoms' orbitals, made orthogonal by Löwdin's method, and our own script averages over energy, so counts and shares are approximate.", "A shell's centre is the mean energy of the middle 80% of its filled states, over all its element's atoms, and its marks are the means around their 10% and 90% points. Its count includes its share of the bonds, so a formally empty shell has one too.", "Energies are from the Fermi level, and states are counted down to −12 eV, or −17 for Zr 4d, In 5s, In 5p and Al 3p. A shell may have gaps between its marks, so its centre is a mean and needn't be a level. Weight in a distant band can pull a mark far out, and the centre too.", "Densities of states are of both spins, and are converged to about 5%, except beside narrow peaks and in dips. Those at the Fermi level are averaged over about 0.1 eV, so beside a steep edge they take in its tail.", "The rest of the states lies in shells that aren't named, such as most elements' outer s, or in no orbital, as between the atoms. Most metals' empty p shells aren't projected on, so their neighbours' counts and shares take in part of that weight.", "These states are calculated without spin–orbit coupling, which would split In 5p and Ir 5d."], "values": {"filled_shells": {"Zr 4d": {"electrons_per_atom": 3.0, "centre_eV": -2.56, "lower_mark_eV": -5.3, "upper_mark_eV": -0.4}, "Ni 3d": {"electrons_per_atom": 8.9, "centre_eV": -1.95, "lower_mark_eV": -3.0, "upper_mark_eV": -1.0}, "Ir 5d": {"electrons_per_atom": 8.0, "centre_eV": -3.05, "lower_mark_eV": -4.4, "upper_mark_eV": -1.6}, "In 5s": {"electrons_per_atom": 1.1, "centre_eV": -6.24, "lower_mark_eV": -8.5, "upper_mark_eV": -2.3}, "In 5p": {"electrons_per_atom": 2.4, "centre_eV": -2.97, "lower_mark_eV": -6.5, "upper_mark_eV": -0.5}, "Al 3p": {"electrons_per_atom": 2.3, "centre_eV": -3.11, "lower_mark_eV": -6.1, "upper_mark_eV": -0.5}}, "states_at_the_fermi_level_per_eV_per_atom": 0.41, "mean_states_per_eV_per_atom_in_ranges_from_the_fermi_level": {"−1.5 to 0 eV": 0.66, "−0.3 to 0 eV": 0.59, "0 to 0.3 eV": 0.26, "0 to 1.5 eV": 0.46}, "shares_at_the_fermi_level_percent": {"Zr 4d": 34, "Ir 5d": 24, "In 5p": 17, "Ni 3d": 8, "Al 3p": 7, "In 5s": 1, "the rest": 9}, "states_at_the_fermi_level_per_eV_per_atom_of_its_element": {"Zr 4d": 0.43, "Ni 3d": 0.31, "Ir 5d": 0.46, "In 5s": 0.016, "In 5p": 0.31, "Al 3p": 0.25}}, "structure": {"cell": {"a": 3.37, "b": 12.903, "c": 7.427}, "sites": [["Zr", "2a", 0, 0, 0], ["Zr", "4d", 0, 0.1963, 0.384], ["Ni", "2a", 0, 0, 0.5613], ["Ir", "4e", 0.5, 0.1624, 0.0986], ["In", "4e", 0.5, 0.127, 0.7174], ["Al", "2b", 0.5, 0, 0.3293]], "relaxed_in": "r²SCAN", "starting_structure": "a calculated one from the Open Quantum Materials Database"}, "ground_state": {"method": "r²SCAN", "program": "our DFT code", "energy_above_hull_meV_per_atom": 0, "magnetic_order": "none"}, "notes_on_the_results": {"notes": ["Within 1.5 eV of the Fermi level the density of states, per eV and atom and averaged over about 0.1 eV, is highest (0.94) at +1.25 eV. Within 1.5 eV of the Fermi level it is lowest (0.20) at +0.35 eV."]}, "run_times": {"this_property": ["Our DFT code, r²SCAN single point with density of states (9 atoms, 396 k-points, 1,900-point k-mesh for the density of states): 28 s on 16 vCPUs (AMD EPYC)."]}}